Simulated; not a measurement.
{"formula": "La8Au2Al", "space_group": "Imm2", "property": "orbital make-up of the electronic states", "method": {"name": "r²SCAN, with Löwdin's projections of the states", "program": "our DFT code", "known_error": "In our tests on 61 crystals, our DFT code and VASP agreed within 0.05 eV on a centre and 1 point on a share nine times in ten, but another choice of orbitals often changes a share by 10 to 60% of itself, and typically moves a centre by 0.1 eV, or by 0.3 for an early metal's d and 0.7 for a metal's p."}, "notes": ["Our DFT code projects the states on free atoms' orbitals, made orthogonal by Löwdin's method, and our own script averages over energy, so counts and shares are approximate.", "A shell's centre is the mean energy of the middle 80% of its filled states, over all its element's atoms, and its marks are the means around their 10% and 90% points. Its count includes its share of the bonds, so a formally empty shell has one too.", "Energies are from the Fermi level, and states are counted down to −12 eV, or −17 for La 5d and Al 3p. A shell may have gaps between its marks, so its centre is a mean and needn't be a level. Weight in a distant band can pull a mark far out, and the centre too.", "Densities of states are of both spins, and are converged to about 5%, except beside narrow peaks and in dips. Those at the Fermi level are averaged over about 0.1 eV, so beside a steep edge they take in its tail.", "The rest of the states lies in shells that aren't named, such as most elements' outer s, or in no orbital, as between the atoms. Most metals' empty p shells aren't projected on, so their neighbours' counts and shares take in part of that weight.", "The d shell of La is wide enough to take in part of the neighbours' states, so its weight in the filled states and at the Fermi level can be too high.", "The f shell of La is empty in the free atom, so its count is mixed in from other states, and its weight in the filled states and at the Fermi level depends much on the projection.", "These states are calculated without spin–orbit coupling, which would split Au 5d."], "structure": {"cell": {"a": 5.367, "b": 18.519, "c": 6.983}, "sites": [["La", "2a", 0, 0, 0], ["La", "2b", 0, 0.5, 0.2428], ["La", "4d", 0, 0.1679, 0.6174], ["La", "4d", 0, 0.2157, 0.0649], ["La", "4d", 0, 0.4024, 0.7798], ["Au", "4d", 0, 0.342, 0.3663], ["Al", "2a", 0, 0, 0.4641]], "relaxed_in": "r²SCAN", "starting_structure": "a calculated one from the Alexandria database"}, "values": {"filled_shells": {"La 5d": {"electrons_per_atom": 2.3, "centre_eV": -1.26, "lower_mark_eV": -4.4, "upper_mark_eV": -0.2}, "La 4f": {"electrons_per_atom": 0.1, "centre_eV": -1.05, "lower_mark_eV": -4.6, "upper_mark_eV": -0.1}, "Au 5d": {"electrons_per_atom": 9.5, "centre_eV": -4.91, "lower_mark_eV": -5.0, "upper_mark_eV": -4.7}, "Al 3p": {"electrons_per_atom": 2.1, "centre_eV": -1.37, "lower_mark_eV": -2.0, "upper_mark_eV": -0.4}}, "states_at_the_fermi_level_per_eV_per_atom": 0.97, "mean_states_per_eV_per_atom_in_ranges_from_the_fermi_level": {"−1.5 to 0 eV": 1.07, "−0.3 to 0 eV": 1.12, "0 to 0.3 eV": 1.06, "0 to 1.5 eV": 1.46}, "shares_at_the_fermi_level_percent": {"La 5d": 73, "La 4f": 9, "Al 3p": 3, "Au 5d": 2, "the rest": 13}, "states_at_the_fermi_level_per_eV_per_atom_of_its_element": {"La 5d": 0.98, "La 4f": 0.12, "Au 5d": 0.085, "Al 3p": 0.37}}, "ground_state": {"method": "r²SCAN", "program": "our DFT code", "energy_above_hull_meV_per_atom": 47, "magnetic_order": "none"}, "notes_on_the_results": {"notes": ["Within 1.5 eV of the Fermi level the density of states, per eV and atom and averaged over about 0.1 eV, is highest (2.70) at the upper end of that range. Within 1.5 eV of the Fermi level it is lowest (0.65) at the lower end of that range.", "The remaining notes are on the crystal's structure and ground state.", "The crystal's relaxation began in space group Cm with 11 atoms in the primitive cell, and ended within 0.03 Å of the higher symmetry of space group Imm2."]}, "run_times": {"this_property": ["Our DFT code, r²SCAN single point with density of states (11 atoms, 294 k-points, 1,690-point k-mesh for the density of states): 3.4 min on 16 vCPUs (AMD EPYC)."]}}